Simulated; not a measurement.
{"formula": "LiZn", "space_group": "Fd-3m", "property": "orbital make-up of the electronic states", "method": {"name": "r²SCAN, with Löwdin's projections of the states", "program": "our DFT code", "known_error": "In our tests on 61 crystals, our DFT code and VASP agreed within 0.05 eV on a centre and 1 point on a share nine times in ten, but another choice of orbitals often changes a share by 10 to 60% of itself, and typically moves a centre by 0.1 eV, or by 0.3 for an early metal's d and 0.7 for a metal's p."}, "notes": ["Our DFT code projects the states on free atoms' orbitals, made orthogonal by Löwdin's method, and our own script averages over energy, so counts and shares are approximate.", "A shell's centre is the mean energy of the middle 80% of its filled states, over all its element's atoms, and its marks are the means around their 10% and 90% points. Its count includes its share of the bonds, so a formally empty shell has one too.", "In our tests against measurement (in arXiv:1505.05245 and arXiv:2007.11150), r²SCAN put the d states of Zn and Cd 1.6 to 3.2 eV too high.", "Energies are from the Fermi level, and states are counted down to −17 eV. A shell may have gaps between its marks, so its centre is a mean and needn't be a level. Weight in a distant band can pull a mark far out, and the centre too.", "Densities of states are of both spins, and are converged to about 5%, except beside narrow peaks and in dips. Those at the Fermi level are averaged over about 0.1 eV, so beside a steep edge they take in its tail."], "caution": "Some of these results are doubtful; see the notes after them.", "values": {"filled_shells": {"Zn 3d": {"electrons_per_atom": 10.0, "centre_eV": -7.28, "lower_mark_eV": -7.6, "upper_mark_eV": -6.9}}, "states_at_the_fermi_level_per_eV_per_atom": 0.29, "mean_states_per_eV_per_atom_in_ranges_from_the_fermi_level": {"−1.5 to 0 eV": 0.33, "−0.3 to 0 eV": 0.31, "0 to 0.3 eV": 0.28, "0 to 1.5 eV": 0.23}, "shares_at_the_fermi_level_percent": {"Zn 3d": 1, "the rest": 99}, "states_at_the_fermi_level_per_eV_per_atom_of_its_element": {"Zn 3d": 0.005}}, "structure": {"origin_choice": 2, "cell": {"a": 6.095}, "sites": [["Li", "8a", 0.125, 0.125, 0.125], ["Zn", "8b", 0.375, 0.375, 0.375]], "relaxed_in": "r²SCAN", "starting_structure": "a measured one from the Crystallography Open Database"}, "ground_state": {"method": "r²SCAN", "program": "our DFT code", "energy_above_hull_meV_per_atom": 0, "magnetic_order": "none"}, "notes_on_the_results": {"notes": ["Within 1.5 eV of the Fermi level the density of states, per eV and atom and averaged over about 0.1 eV, is highest (0.37) at −0.95 eV. It stays above half of that from −1.93 to +1.28 eV. Within 1.5 eV of the Fermi level it is lowest (0.17) at the upper end of that range.", "The rest of the states lies in shells that aren't named, such as most elements' outer s, or in no orbital, as between the atoms. At the Fermi level it is so large that the named shells are a poor description. Most metals' empty p shells aren't projected on, so their neighbours' counts and shares take in part of that weight.", "The remaining notes are on the crystal's structure and ground state.", "Its volume ends 7% smaller than in the measured structure from which it began, which is beyond the usual error.", "Learned potentials relaxed some other structures of this formula and put them higher, and DFT didn't calculate them, so one may still be lower."]}, "run_times": {"this_property": ["Our DFT code, r²SCAN single point with density of states (4 atoms, 10×10×10 k-mesh, 19×19×19 k-mesh for the density of states): 6 s on 4 vCPUs (AMD EPYC)."]}}